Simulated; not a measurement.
{"formula": "Na5Co3F14", "space_group": "P2_1/c", "property": "band gap and magnetic moments under pressure", "method": {"name": "r²SCAN+U (U = 2.3 eV on Co), from cells of slightly less and more volume with the shape and atoms relaxed, at 0 K", "program": "dft", "known_error": "In our tests of r²SCAN on nine mostly stiff crystals without moments, the gap's dE/d ln V was on average 1.0 eV from the measured one and its dE/dP 7 meV per GPa, though a soft crystal's error per GPa can be many times that, and those tests say nothing of a magnet's slopes."}, "notes": ["The remaining notes are on the crystal's structure and ground state.", "In our tests on five chlorides and bromides, the gap in r²SCAN with a U was up to 1.5 eV too narrow. We have tested no fluoride, whose gap may be several eV too narrow.", "r²SCAN+U can choose the wrong magnetic order, or give one to a crystal that really has none.", "With a U, an order of the d orbitals can distort a crystal far more than it really does."], "caution": "The crystal's structure or ground state is in some doubt; see the notes after the results.", "structure": {"cell": {"a": 7.352, "b": 7.282, "c": 12.51, "beta": 125.81}, "sites": [["Na", "2a", 0, 0, 0], ["Na", "4e", 0.0017, 0.1907, 0.75], ["Na", "4e", 0.4642, 0.7348, 0.2221], ["Co", "2b", 0.5, 0, 0], ["Co", "2c", 0, 0, 0.5], ["Co", "2d", 0.5, 0, 0.5], ["F", "4e", 0.0795, 0.7202, 0.1062], ["F", "4e", 0.1879, 0.1472, 0.646], ["F", "4e", 0.1881, 0.5642, 0.3725], ["F", "4e", 0.2295, 0.5721, 0.978], ["F", "4e", 0.3702, 0.5618, 0.8272], ["F", "4e", 0.3912, 0.2486, 0.4339], ["F", "4e", 0.4195, 0.0194, 0.1168]], "relaxed_in": "r²SCAN+U (U = 2.3 eV on Co)", "starting_structure": "a calculated one from the Materials Cloud three-dimensional crystals database, as copied in the data set Massive Atomic Diversity"}, "values": {"gap_slope_with_pressure_meV_per_GPa": null, "gap_slope_with_log_volume_eV": null, "least_direct_gap_slope_with_log_volume_eV": null, "log_moment_slope_with_log_volume": null, "hydrostatic_bulk_modulus_GPa": null}, "ground_state": {"method": "r²SCAN+U", "program": "dft", "energy_above_hull_meV_per_atom": 4, "band_gap_eV": 2.4, "magnetic_order": "ferrimagnetic"}, "notes_on_the_results": {"notes": ["Under pressure the structure rearranges, with atoms moving by up to 0.13 Å, so the numbers that follow may be far off, and don't count as results. With 2% less and more volume (steps of 0.02 in ln V), and the shape and atoms relaxed, in the same magnetic order, the pressure changes by +0.99 and −0.80 GPa, which is a bulk modulus of 44.6 GPa. Each 1% of volume changes a by 0.32%, b by 0.32% and c by 0.25%, and the angles too. The r²SCAN+U gap changes by −19 meV when squeezed and by +23 meV when stretched, so dE/d ln V is 1.06 eV and dE/dP is −23.7 meV per GPa. The gap stays direct, so the least direct gap has nearly the same slope. The integral of the spin density's size, which is 0.53 μB per atom, changes by +0.01% when squeezed and by −0.01% when stretched, so d ln m/d ln V is 0.00. The net moment doesn't change.", "The remaining notes are on the crystal's structure and ground state.", "The crystal's relaxation moved far from the starting structure.", "The crystal's relaxation began in space group P4/mnc with 44 atoms in the primitive cell, and didn't keep that symmetry."]}, "run_times": {"this_property": ["r²SCAN+U relaxation in a fixed cell, 9 runs (44 atoms, 72 k-points, spin-polarised): from 2.2 min to 4.6 min (both of those: 5 steps) on 16 vCPUs (Intel Xeon), summing to 30 min.", "r²SCAN+U single point with band energies, 3 runs (44 atoms, 72 k-points, spin-polarised): from 75 s to 2.6 min (both of those: bands at 41 k-points) on 16 vCPUs (Intel Xeon), summing to 5.4 min.", "Together these used 9.4 vCPU-hours."]}}